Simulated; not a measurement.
{"formula": "SiO2", "space_group": "C222_1", "property": "band gap under pressure", "method": {"name": "r²SCAN, from cells of slightly less and more volume with the shape and atoms relaxed, at 0 K", "program": "dft", "known_error": "In our tests of r²SCAN on nine mostly stiff crystals without moments, the gap's dE/d ln V was on average 1.0 eV from the measured one and its dE/dP 7 meV per GPa, though a soft crystal's error per GPa can be many times that."}, "notes": ["The remaining notes are on the crystal's structure and ground state.", "The gap in r²SCAN is typically 20 to 30% too narrow, by our tests."], "caution": "The crystal's structure or ground state is in some doubt; see the notes after the results.", "values": {"gap_slope_with_pressure_meV_per_GPa": 118, "gap_slope_with_log_volume_eV": -2.18, "least_direct_gap_slope_with_log_volume_eV": -1.92, "hydrostatic_bulk_modulus_GPa": 18.5}, "measured": ["Measured on SiO2 (amorphous, fused quartz): bulk modulus 36.5 GPa.", "Measured on SiO2 (amorphous): bulk modulus 37.8 GPa (298 K).", "Measured on SiO2 (amorphous, fused silica): bulk modulus 38 GPa."], "structure": {"cell": {"a": 4.933, "b": 8.82, "c": 8.209}, "sites": [["Si", "8c", 0.0906, 0.1639, 0.4372], ["O", "4a", 0.809, 0, 0], ["O", "4b", 0, 0.1542, 0.25], ["O", "8c", 0.161, 0.2181, 0.9515]], "relaxed_in": "r²SCAN", "starting_structure": "a calculated one from the Materials Project"}, "ground_state": {"method": "r²SCAN", "program": "dft", "energy_above_hull_meV_per_atom": 9, "band_gap_eV": 6.33, "magnetic_order": "none"}, "notes_on_the_results": {"notes": ["With 2% less and more volume (steps of 0.02 in ln V), and the shape and atoms relaxed, the pressure changes by +0.39 and −0.35 GPa, which is a bulk modulus of 18.5 GPa. Each 1% of volume changes a by 0.46%, b by 0.14% and c by 0.40%.", "The r²SCAN gap changes by +41 meV when squeezed and by −46 meV when stretched, so dE/d ln V is −2.18 eV and dE/dP is 118.1 meV per GPa.", "The least direct gap changes by +38 meV when squeezed and by −39 meV when stretched, so its dE/d ln V is −1.92 eV and its dE/dP is 103.9 meV per GPa.", "The remaining notes are on the crystal's structure and ground state.", "The crystal's relaxation began in space group P2_1 with 12 atoms in the primitive cell, and ended within 0.03 Å of the higher symmetry of space group C222_1.", "The crystal lies 9 meV per atom above another structure of this formula, a measured one (COD 9005017) in space group P3_221."]}, "run_times": {"this_property": ["r²SCAN relaxation in a fixed cell, 9 runs (12 atoms, 256 k-points): from 12 s (1 step) to 27 s (6 steps) on 16 vCPUs (AMD EPYC), summing to 2.9 min.", "r²SCAN single point with band energies, 3 runs (12 atoms, 48 k-points, bands at 64 k-points): 16 to 18 s each on 4 vCPUs (AMD EPYC), summing to 51 s.", "Together these used 50 vCPU-minutes."]}}